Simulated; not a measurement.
{"formula": "Rb2ReBr5Cl", "space_group": "I4mm", "property": "orbital make-up of the electronic states", "method": {"name": "r²SCAN+rVV10, with Löwdin's projections of the states", "program": "our DFT code", "known_error": "In our tests on 61 crystals, our DFT code and VASP agreed within 0.05 eV on a centre and 1 point on a share nine times in ten, but another choice of orbitals often changes a share by 10 to 60% of itself, and typically moves a centre by 0.1 eV, or by 0.3 for an early metal's d and 0.7 for a metal's p."}, "notes": ["Our DFT code projects the states on free atoms' orbitals, made orthogonal by Löwdin's method, and our own script averages over energy, so counts and shares are approximate.", "A shell's centre is the mean energy of the middle 80% of its filled states, over all its element's atoms, and its marks are the means around their 10% and 90% points. Its count includes its share of the bonds, so a formally empty shell has one too.", "Energies are from the valence-band top, and states are counted down to −12 eV, or −17 for Rb 4p, Br 4p and Cl 3p. A shell may have gaps between its marks, so its centre is a mean and needn't be a level. Weight in a distant band can pull a mark far out, and the centre too.", "The shares of the highest filled and the lowest empty state are means over any states that are degenerate with them. Those within 0.3 eV can differ, since a flatter band nearby can outweigh that state.", "The rest of the states lies in shells that aren't named, such as most elements' outer s, or in no orbital, as between the atoms. Most metals' empty p shells aren't projected on, so their neighbours' counts and shares take in part of that weight.", "These states are calculated without spin–orbit coupling, which would split Br 4p, Rb 4p and Re 5d.", "The remaining notes are on the crystal's structure and ground state.", "Without a U, the gap in r²SCAN+rVV10 of a compound with moments on an open d shell can be several times too narrow.", "With spin–orbit coupling a gap in r²SCAN+rVV10 is usually too narrow, so it needn't be nearer the real one than the gap without.", "The magnetic orders were compared without spin–orbit coupling, which is strong on Re, and can change which is lowest.", "r²SCAN+rVV10 can choose the wrong magnetic order, or give one to a crystal that really has none."], "values": {"filled_shells": {"Rb 4p": {"electrons_per_atom": 6.0, "centre_eV": -9.93, "lower_mark_eV": -10.0, "upper_mark_eV": -9.9}, "Re 5d": {"electrons_per_atom": 5.1, "centre_eV": -2.89, "lower_mark_eV": -4.4, "upper_mark_eV": -0.3}, "Br 4p": {"electrons_per_atom": 5.4, "centre_eV": -2.29, "lower_mark_eV": -4.2, "upper_mark_eV": -0.9}, "Cl 3p": {"electrons_per_atom": 5.5, "centre_eV": -2.86, "lower_mark_eV": -4.6, "upper_mark_eV": -1.2}}, "shares_within_0.3_eV_of_the_valence_band_top_percent": {"Re 5d": 50, "Br 4p": 40, "Cl 3p": 8, "the rest": 2}, "shares_within_0.3_eV_of_the_conduction_band_bottom_percent": {"Re 5d": 77, "Br 4p": 16, "Cl 3p": 3, "the rest": 4}, "shares_of_the_highest_filled_state_percent": {"Re 5d": 50, "Br 4p": 39, "Cl 3p": 11, "the rest": 1}, "shares_of_the_lowest_empty_state_percent": {"Re 5d": 79, "Br 4p": 10, "Cl 3p": 5, "the rest": 6}}, "structure": {"cell": {"a": 7.329, "c": 10.286}, "sites": [["Rb", "4b", 0, 0.5, 0], ["Re", "2a", 0, 0, 0.2488], ["Br", "2a", 0, 0, 0.493], ["Br", "8c", 0.243, 0.243, 0.2499], ["Cl", "2a", 0, 0, 0.0188]], "relaxed_in": "r²SCAN+rVV10", "starting_structure": "a calculated one from the Alexandria database"}, "ground_state": {"method": "r²SCAN+rVV10", "program": "our DFT code", "energy_above_hull_meV_per_atom": 3, "magnetic_order": "antiferromagnetic"}, "notes_on_the_results": {"notes": ["The highest energy at which Rb 4p holds most of the states is −9.85 eV, and the next band begins 4.30 eV above that."]}, "run_times": {"this_property": ["Our DFT code, r²SCAN+rVV10 single point with density of states (18 atoms, 48 k-points, 384-point k-mesh for the density of states, spin-polarised): 2.0 min on 16 vCPUs (Intel Xeon)."]}}